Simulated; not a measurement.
{"formula": "NaTlHfCl6", "space_group": "P-31c", "property": "Bader charges", "method": {"name": "r²SCAN+rVV10, with Bader's analysis of the density", "program": "our DFT code", "known_error": "In our tests on over 100 crystals, our DFT code's and VASP's mean charges of an element differed by 0.01 e in the median, and by about 0.3 e at most, in perchlorates, where our DFT code's match a calculation with all the electrons."}, "notes": ["A Bader charge is not an oxidation state: in a salt it's usually smaller, and in an alloy it also counts how the atoms share the space.", "Our own script averages the atoms' charges, and gives any maximum of the density on a bond between two like atoms of a non-metal or metalloid to those atoms.", "The values leave out spin–orbit coupling.", "The remaining notes are on the crystal's structure and ground state.", "The gap of a halide in r²SCAN+rVV10 is typically 25 to 35% too narrow, by our tests.", "With spin–orbit coupling a gap in r²SCAN+rVV10 is usually too narrow, so it needn't be nearer the real one than the gap without."], "values": {"mean_charges_e": {"Na": 0.88, "Tl": 0.8, "Hf": 2.51, "Cl": -0.7}, "mean_basin_volumes_Å3": {"Na": 9.1, "Tl": 32.5, "Hf": 11.5, "Cl": 34.1}}, "structure": {"cell": {"a": 6.914, "c": 12.813}, "sites": [["Na", "2c", "1/3", "2/3", 0.25], ["Tl", "2b", 0, 0, 0], ["Hf", "2d", "2/3", "1/3", 0.25], ["Cl", "12i", 0.0329, 0.3908, 0.6383]], "relaxed_in": "r²SCAN+rVV10", "starting_structure": "a calculated one from the Alexandria database"}, "ground_state": {"method": "r²SCAN+rVV10", "program": "our DFT code", "energy_above_hull_meV_per_atom": 38, "magnetic_order": "none"}, "notes_on_the_results": {"notes": ["The basins leave out 3% of the cell, where the density is under 0.001 electrons per bohr³."]}, "run_times": {"this_property": ["Our DFT code, r²SCAN+rVV10 single point with Bader charges (18 atoms, 75 k-points): 89 s on 4 vCPUs (Intel Xeon)."]}}